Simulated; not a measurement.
{"formula": "La3ZnIn", "space_group": "Cmcm", "property": "orbital make-up of the electronic states", "method": {"name": "r²SCAN, with Löwdin's projections of the states", "program": "our DFT code", "known_error": "In our tests on 61 crystals, our DFT code and VASP agreed within 0.05 eV on a centre and 1 point on a share nine times in ten, but another choice of orbitals often changes a share by 10 to 60% of itself, and typically moves a centre by 0.1 eV, or by 0.3 for an early metal's d and 0.7 for a metal's p."}, "notes": ["Our DFT code projects the states on free atoms' orbitals, made orthogonal by Löwdin's method, and our own script averages over energy, so counts and shares are approximate.", "A shell's centre is the mean energy of the middle 80% of its filled states, over all its element's atoms, and its marks are the means around their 10% and 90% points. Its count includes its share of the bonds, so a formally empty shell has one too.", "In our tests against measurement (in arXiv:1505.05245 and arXiv:2007.11150), r²SCAN put the d states of Zn and Cd 1.6 to 3.2 eV too high.", "Energies are from the Fermi level, and states are counted down to −12 eV, or −17 for La 5d, Zn 3d, In 5s and In 5p. A shell may have gaps between its marks, so its centre is a mean and needn't be a level. Weight in a distant band can pull a mark far out, and the centre too.", "Densities of states are of both spins, and are converged to about 5%, except beside narrow peaks and in dips. Those at the Fermi level are averaged over about 0.1 eV, so beside a steep edge they take in its tail.", "The rest of the states lies in shells that aren't named, such as most elements' outer s, or in no orbital, as between the atoms. Most metals' empty p shells aren't projected on, so their neighbours' counts and shares take in part of that weight.", "The d shell of La is wide enough to take in part of the neighbours' states, so its weight in the filled states and at the Fermi level can be too high.", "The f shell of La is empty in the free atom, so its count is mixed in from other states, and its weight in the filled states and at the Fermi level depends much on the projection.", "These states are calculated without spin–orbit coupling, which would split In 5p.", "The remaining notes are on the crystal's structure and ground state.", "r²SCAN can give a metal moments that are too large, or that the real one lacks, and can choose the wrong order."], "caution": "The crystal's structure or ground state is in some doubt; see the notes after the results.", "structure": {"cell": {"a": 5.567, "b": 20.016, "c": 5.562}, "sites": [["La", "4c", 0, 0.0636, 0.25], ["La", "4c", 0, 0.2494, 0.25], ["La", "4c", 0, 0.4349, 0.25], ["Zn", "4c", 0, 0.651, 0.25], ["In", "4c", 0, 0.8446, 0.25]], "relaxed_in": "r²SCAN", "starting_structure": "a calculated one from the Alexandria database"}, "values": {"filled_shells": {"La 5d": {"electrons_per_atom": 2.3, "centre_eV": -1.35, "lower_mark_eV": -4.2, "upper_mark_eV": -0.2}, "La 4f": {"electrons_per_atom": 0.1, "centre_eV": -0.81, "lower_mark_eV": -2.8, "upper_mark_eV": -0.1}, "Zn 3d": {"electrons_per_atom": 10.0, "centre_eV": -7.16, "lower_mark_eV": -7.2, "upper_mark_eV": -7.1}, "In 5s": {"electrons_per_atom": 1.2, "centre_eV": -5.41, "lower_mark_eV": -6.0, "upper_mark_eV": -4.1}, "In 5p": {"electrons_per_atom": 2.2, "centre_eV": -1.39, "lower_mark_eV": -2.9, "upper_mark_eV": -0.4}}, "states_at_the_fermi_level_per_eV_per_atom": 0.78, "mean_states_per_eV_per_atom_in_ranges_from_the_fermi_level": {"−1.5 to 0 eV": 0.93, "−0.3 to 0 eV": 0.97, "0 to 0.3 eV": 0.72, "0 to 1.5 eV": 1.3}, "shares_at_the_fermi_level_percent": {"La 5d": 66, "In 5p": 11, "La 4f": 8, "In 5s": 1, "the rest": 14}, "states_at_the_fermi_level_per_eV_per_atom_of_its_element": {"La 5d": 0.85, "La 4f": 0.11, "Zn 3d": 0.009, "In 5s": 0.035, "In 5p": 0.42}}, "ground_state": {"method": "r²SCAN", "program": "our DFT code", "energy_above_hull_meV_per_atom": 49, "magnetic_order": "ferromagnetic", "kind_of_order_is_decided_in_this_method": false}, "notes_on_the_results": {"notes": ["Within 1.5 eV of the Fermi level the density of states, per eV and atom and averaged over about 0.1 eV, is highest (2.27) at the upper end of that range. Within 1.5 eV of the Fermi level it is lowest (0.58) at −0.70 eV.", "The remaining notes are on the crystal's structure and ground state.", "The magnetic order is undecided, since the lowest states are too close to rank with confidence."]}, "run_times": {"this_property": ["Our DFT code, r²SCAN single point with density of states (10 atoms, 7×7×7 k-mesh, 12×12×12 k-mesh for the density of states, spin-polarised): 2.7 min on 16 vCPUs (AMD EPYC)."]}}